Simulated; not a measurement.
{"formula": "Mn2Ni3Ge", "space_group": "R-3m", "property": "altermagnetism and spin splitting", "method": {"name": "r²SCAN", "program": "dft", "known_error": "Its classing of a given order agreed with a second analysis for all 137 antiferromagnets in our tests, so it is as sure as the calculated order and structure."}, "notes": ["The remaining notes are on the crystal's structure and ground state.", "r²SCAN can give a metal moments that are too large, or that the real one lacks, and can choose the wrong order.", "r²SCAN's large moments on Mn made several metals' volumes over 5% too large in our tests."], "structure": {"cell": {"a": 4.825, "c": 11.181}, "sites": [["Mn", "6c", 0, 0, 0.3776], ["Ni", "9d", 0.5, 0, 0.5], ["Ge", "3a", 0, 0, 0]], "relaxed_in": "r²SCAN", "starting_structure": "a calculated one from the Alexandria database"}, "values": {"is_altermagnet": false, "largest_spin_moment_within_a_sphere_μB": 4.02}, "ground_state": {"method": "r²SCAN", "program": "dft", "energy_above_hull_meV_per_atom": 9, "magnetic_order": "antiferromagnetic"}, "notes_on_the_results": {"notes": ["In the calculated order, spins are opposed in all of the Mn–Mn pairs at 2.74 Å and in all at 2.96 Å. The real crystal's pattern can be another.", "It isn't an altermagnet, since an inversion takes one spin's atoms to the other's, which makes the two spins' bands the same at every k-point. None of the orders that were searched is one.", "The remaining notes are on the crystal's structure and ground state.", "The crystal lies 9 meV per atom above another structure of this formula, one from our own calculations in space group P6_3/mmc."]}}